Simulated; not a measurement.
{"formula": "Fr2CdS2", "space_group": "Ibam", "property": "electric field gradients and quadrupole couplings", "method": {"name": "r²SCAN+rVV10", "program": "dft", "known_error": "In our tests on 74 crystals, 83 quadrupole couplings of various elements lay typically 10% from the measured ones, and within 25% four times in five, though small ones can be far off."}, "notes": ["The gradients are for atoms at rest. Vzz is the tensor's principal value of largest size. A coupling is the size of eQVzz/h, for the isotope's tabulated quadrupole moment Q (Stone, IAEA, INDC(NDS)-0833, 2021).", "We haven't compared a gradient at Fr with measurement, so the known error doesn't cover it.", "The values leave out spin–orbit coupling.", "The remaining notes are on the crystal's structure and ground state.", "Nearly all the compounds of Fr from which the hull is built are copies of like elements' compounds, so a missing competing phase is likelier than usual.", "The gap in r²SCAN+rVV10 is typically 20 to 30% too narrow, by our tests."], "values": {"sites": {"Fr": {"Vzz_1e21_V_per_m2": -11.9, "asymmetry": 0.65}, "Cd": {"Vzz_1e21_V_per_m2": -3.94, "asymmetry": 0.15}, "S": {"Vzz_1e21_V_per_m2": -6.29, "asymmetry": 0.08, "Vzz_axis": "at 89° to its shortest bond (to Cd)", "isotope": "33S", "quadrupole_coupling_size_MHz": 10.6, "highest_NQR_line_MHz": 5.29}}}, "structure": {"cell": {"a": 7.433, "b": 14.198, "c": 6.763}, "sites": [["Fr", "8j", 0.1625, 0.35, 0], ["Cd", "4a", 0, 0, 0.25], ["S", "8j", 0.1837, 0.0976, 0]], "relaxed_in": "r²SCAN+rVV10", "starting_structure": "a guess, made by putting other elements into another crystal's structure, with its cell estimated from like compounds, by learned potentials and a fit to DFT's volumes"}, "ground_state": {"method": "r²SCAN+rVV10", "program": "dft", "energy_above_hull_meV_per_atom": 0, "magnetic_order": "none"}, "notes_on_the_results": {"notes": ["Among the atoms of S, Vzz lies along 2 different directions.", "By Löwdin's projections, S's p orbital along the axis of Vzz holds 1.87 electrons, and the two across it 1.73 each on average. These counts move charge from anions to cations, so they compare only between sites with like neighbours, and to about 0.03 electron. In our tests an imbalance of under 0.2 electron followed the gradient poorly."]}, "run_times": {"this_property": ["r²SCAN+rVV10 single point with electric field gradients (10 atoms, 120 k-points): 53 s on 4 vCPUs (Intel Xeon).", "r²SCAN+rVV10 single point (10 atoms, 120 k-points): 54 s on 4 vCPUs (Intel Xeon).", "Together these used 7.1 vCPU-minutes."]}}